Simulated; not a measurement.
{"formula": "Ag3Bi3ZrSe8", "space_group": "R-3m", "property": "effective masses", "method": {"name": "r²SCAN+rVV10 without spin–orbit coupling or phonons, as the bare bands' conductivity masses, averaged over each edge's carriers at 300 K", "program": "The DFT code and BoltzTraP2 26.3.1", "known_error": "Without spin–orbit coupling, masses in compounds of Tl, Pb, Bi, Po or At can be far off, and in our tests on two lead chalcogenides were about four times the measured ones or more."}, "notes": ["A carrier's mass is the harmonic mean over directions.", "The distance to the next band is the least at one k-point, among the states within 0.1 eV of the edge.", "Spin–orbit coupling on its heavy atoms can change the masses markedly.", "Coordinates of k are in the reciprocal axes of the conventional cell.", "The remaining notes are on the crystal's structure and ground state.", "r²SCAN+rVV10 puts Cu's and Ag's filled d levels too high, so such a compound's gap is typically 0.6 to 1.1 eV too narrow, and can close.", "With spin–orbit coupling a gap in r²SCAN+rVV10 is usually too narrow, so it needn't be nearer the real one than the gap without."], "caution": "Some of these results are doubtful; see the notes after them.", "structure": {"cell": {"a": 8.234, "c": 19.555}, "sites": [["Ag", "9d", 0.5, 0, 0.5], ["Bi", "9e", 0.5, 0, 0], ["Zr", "3a", 0, 0, 0], ["Se", "6c", 0, 0, 0.2441], ["Se", "18h", 0.156, 0.844, 0.0812]], "relaxed_in": "r²SCAN+rVV10", "starting_structure": "a calculated one from the Alexandria database"}, "values": {"electron_mass_mₑ": 0.24, "electron_density_of_states_mass_mₑ": 0.66, "effective_density_of_conduction_states_at_300_K_per_cm3": 1.3e+19, "conduction_bottom_at": "zone-boundary point k = (0.5, 0, 0.5)", "distance_to_the_next_conduction_band_eV": 0.03, "hole_mass_mₑ": 0.23, "hole_masses_by_direction_mₑ": {"in the ab plane": 0.19, "along c": 0.44}, "hole_density_of_states_mass_mₑ": 0.66, "effective_density_of_valence_states_at_300_K_per_cm3": 1.4e+19, "valence_top_at": "zone-boundary point k = (0, 0.5, 1)", "distance_to_the_next_valence_band_eV": 0.31}, "ground_state": {"method": "r²SCAN+rVV10", "program": "dft", "energy_above_hull_meV_per_atom": 25, "magnetic_order": "none"}, "notes_on_the_results": {"notes": ["With spin–orbit coupling the conduction bottom is at Γ, so the electrons' masses may differ from these."]}, "run_times": {"this_property": ["r²SCAN+rVV10 single point with band energies, 6 runs (15 atoms, 4×4×4 k-mesh): from 10 s (bands at 19 k-points) to 46 s (bands at 320 k-points) on 16 vCPUs (AMD EPYC), summing to 3.1 min.", "BoltzTraP2, band interpolation and Boltzmann transport (15 atoms, 5 bands, 633 irreducible k-points): 13 s on 4 vCPUs (AMD EPYC).", "Together these used 50 vCPU-minutes."]}}